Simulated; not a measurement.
{"formula": "RbSrUO4", "space_group": "I4mm", "property": "relaxed structure and formation energy", "method": {"name": "r²SCAN+U (U = 1 eV on uranium)", "program": "dft", "known_error": "On oxides and halides of Ce and uranium in our tests, it missed measured formation enthalpies by 0.04 eV per atom on average."}, "notes": ["A learned potential took the relaxation's first steps, and DFT finished it. No distortion of lower symmetry was looked for, except any that an order of spins or orbitals brings, so the crystal may be unstable against one.", "The values with spin–orbit coupling rest on a further run, with no atom moved and the spins started along c. All the others leave it out.", "The hull is built from a list of measured and predicted phases of these elements, in the same method. Most of those were relaxed by a learned potential and then loosely by DFT, which in a few left the potential's cell as it was.", "The energies of the metals with a U, and of O₂, F₂ and Cl₂, each have a shift that is fitted to measured formation enthalpies.", "A label such as O1 counts that element's sites, in the structure's order.", "The formation energy is relative to bcc Rb, fcc Sr (ferromagnetic in r²SCAN, unlike the real metal; the moments lower that metal by about 8 meV per Sr atom), uranium's fitted energy and O₂'s fitted energy.", "Our list of phases has no other structure of this formula, so none was compared.", "The moments on uranium are the spins alone, without the orbital moment, which opposes the spin and is usually as large or larger. The real moments on uranium, and their order, may be quite different, or they may vanish.", "Uranium has no stable isotope, so this crystal is radioactive.", "Its gap is called direct or indirect in the zone of the magnetic cell, which is twice as large as the crystal's primitive cell and folds its bands.", "The formation energy isn't corrected for spin–orbit coupling.", "In our tests on UO₂, CeO₂ and CeF₃, the gap in r²SCAN+U was about 1 to 3 eV too narrow (against the measured gaps in Chen and Kaltsoyannis, J. Phys. Chem. C 126, 11426, 2022; Lukens et al., Chemical Science, 2023; and Itoh et al., Journal of Luminescence, 2009).", "With spin–orbit coupling a gap in r²SCAN+U is usually too narrow, so it needn't be nearer the real one than the gap without.", "r²SCAN+U can choose the wrong magnetic order, or give one to a crystal that really has none."], "caution": "Some of these results are doubtful; see the notes after them.", "structure": {"cell": {"a": 4.385, "c": 13.029}, "sites": [["Rb", "2a", 0, 0, 0], ["Sr", "2a", 0, 0, 0.2944], ["U", "2a", 0, 0, 0.6454], ["O", "2a", 0, 0, 0.4863], ["O", "2a", 0, 0, 0.8012], ["O", "4b", 0, 0.5, 0.1631]], "relaxed_in": "r²SCAN+U (U = 1 eV on uranium)", "before_relaxation": {"source": "a guess, made by putting other elements into a known structure and scaling its cell", "space_group": "I4mm", "cell": {"a": 4.519, "c": 13.749}, "sites": [["Rb", "2a", 0, 0, 0], ["Sr", "2a", 0, 0, 0.2981], ["U", "2a", 0, 0, 0.6459], ["O", "2a", 0, 0, 0.4934], ["O", "2a", 0, 0, 0.8009], ["O", "4b", 0, 0.5, 0.1566]]}}, "values": {"formation_energy_eV_per_atom": -3.086, "energy_above_hull_meV_per_atom": 60, "band_gap_eV": 2.37, "gap_is_direct": false, "least_direct_gap_eV": 2.41, "density_g_per_cm3": 6.3, "volume_Å3_per_atom": 17.89, "magnetic_order": "antiferromagnetic", "kind_of_order_is_decided_in_this_method": true, "net_moment_μB_per_formula_unit": 0.0, "band_gap_with_spin_orbit_eV": 1.96, "dimensions_of_bonding": 3, "is_polar": true, "nearest_neighbours_Å": {"U–O": 2.03, "Sr–O": 2.5, "Rb–O": 2.59}, "neighbours": {"Rb": "9 O (1 at 2.59, 4 at 3.05 and 4 at 3.11 Å)", "Sr": "9 O (1 at 2.50, 4 at 2.78 and 4 at 3.10 Å)", "U": "6 O (1 at 2.03, 1 at 2.07 and 4 at 2.20 Å) [UO₆ octahedron, angles 84 to 96°]", "O1": "1 U at 2.07 Å, 1 Sr at 2.50 Å and 4 Rb at 3.11 Å", "O2": "1 U at 2.03 Å, 1 Rb at 2.59 Å and 4 Sr at 3.10 Å", "O3": "2 U at 2.20 Å (168° apart), 2 Sr at 2.78 Å and 2 Rb at 3.05 Å"}, "shortest_distances_of_other_pairs_Å": {"Rb–U": 3.63, "Sr–U": 3.66, "Rb–Sr": 3.84}, "lowest_mixture_of_other_formulas": [{"formula": "RbUO3", "space_group": "Pm-3m", "share_of_atoms": 0.357, "formation_energy_eV_per_atom": -3.158, "structure_is_from": "the Materials Project"}, {"formula": "Sr4U2O9", "space_group": "P2_1/c", "share_of_atoms": 0.357, "formation_energy_eV_per_atom": -3.45, "structure_is_from": "the Materials Project"}, {"formula": "Rb3Sr2UO6", "space_group": "C2/m", "share_of_atoms": 0.286, "formation_energy_eV_per_atom": -2.751, "structure_is_from": "Alexandria"}], "energy_above_that_mixture_meV_per_atom": 60}, "notes_on_the_results": {"notes": ["Through its 9 O, Sr shares faces with 4 Sr and 4 U, and corners with 4 Sr and 1 U. Through its 6 O, U shares faces with 4 Sr, and corners with 1 Sr and 4 U (U–O–U 168°). That count leaves out Rb.", "Occupations of the f shells' natural orbitals, out of 1 for each spin, with U = 1 eV on uranium: U, majority 1.00, 0.33, 0.19 × 2, 0.09 × 2, 0.06 and minority 0.26, 0.15 × 2, 0.08 × 2, 0.06, 0.00. These 5f orbitals are found without spin–orbit coupling, which would mix them, so the real states are combinations of them.", "The electrons with a U may settle in several states, and this is the lowest that a search found in this cell."]}, "run_times": {"relaxation_and_ground_state": ["The learned potential PET-OMat, first guess at the structure, which DFT may not use (7 atoms): 9 s on 4 vCPUs (Intel Xeon).", "r²SCAN+U single point, 10 runs: from 6 s (7 atoms, 72 k-points, light settings) to 67 s (14 atoms, 36 k-points, spin-polarised, light settings) on 4 vCPUs (Intel Xeon), summing to 5.7 min.", "r²SCAN+U single point (14 atoms, 144 k-points, spin-polarised): 27 s on 16 vCPUs (Intel Xeon).", "r²SCAN+U search for the lowest filling of the orbitals, 2 runs (spin-polarised, light settings): 12 s (7 atoms, 32 k-points) and 32 s (14 atoms, 3×3×3 k-mesh) on 4 vCPUs (Intel Xeon).", "r²SCAN+U relaxation (7 atoms, 72 k-points, spin-polarised, 7 steps): 1.9 min on 4 vCPUs (Intel Xeon).", "r²SCAN+U single point with band energies, 2 runs (14 atoms, 144 k-points, spin-polarised): 48 s (bands at 63 k-points) and 54 s (bands at 23 k-points) on 16 vCPUs (Intel Xeon).", "r²SCAN+U single point with band energies (14 atoms, 36 k-points, bands at 11 k-points, spin-polarised): 67 s on 4 vCPUs (Intel Xeon).", "r²SCAN+U+SOC single point with band energies, 2 runs (14 atoms, 36 k-points): 85 s (bands at 11 k-points) and 9.7 min (with a search for the band edges over many further k-points) on 16 vCPUs (Intel Xeon).", "Together these used 4.2 vCPU-hours."]}}